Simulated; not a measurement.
{"formula": "CsK3Na2As2", "space_group": "P3m1", "property": "relaxed structure and formation energy", "method": {"name": "r²SCAN+rVV10", "program": "dft"}, "notes": ["A learned potential took the relaxation's first steps, and DFT finished it. No distortion of lower symmetry was looked for, except any that an order of spins or orbitals brings, so the crystal may be unstable against one.", "The hull is built from a list of measured and predicted phases of these elements, in the same method. Most of those were relaxed by a learned potential and then loosely by DFT, which in a few left the potential's cell as it was.", "A label such as K1 counts that element's sites, in the structure's order.", "The formation energy is relative to bcc Cs, bcc K, bcc Na and grey As.", "Our list of phases has no other structure of this formula, so none was compared."], "caution": "Some of these results are doubtful; see the notes after them.", "values": {"formation_energy_eV_per_atom": -0.499, "energy_above_hull_meV_per_atom": 12, "cohesive_energy_eV_per_atom": 1.99, "band_gap_eV": 0.6, "gap_is_direct": true, "least_direct_gap_eV": 0.6, "density_g_per_cm3": 2.74, "volume_Å3_per_atom": 33.73, "magnetic_order": "none", "dimensions_of_bonding": 3, "is_polar": true, "nearest_neighbours_Å": {"Na–As": 3.07, "K–As": 3.45, "K–Na": 3.46, "K–K": 3.47, "Cs–K": 3.65}, "neighbours": {"Cs": "4 K (1 at 3.65 and 3 at 3.72 Å), 4 As (3 at 3.66 and 1 at 3.83 Å) and 3 Na at 3.69 Å", "K1": "3 Na at 3.46 Å, 4 As (3 at 3.49 and 1 at 3.54 Å), 3 K at 3.56 Å and 1 Cs at 3.65 Å [KAs₄ tetrahedron, angles 99 to 118°]", "K2": "4 As (1 at 3.45 and 3 at 3.53 Å), 4 K (1 at 3.47 and 3 at 3.56 Å) and 3 Na at 3.51 Å [KAs₄ tetrahedron, angles 98 to 120°]", "K3": "1 K at 3.47 Å, 4 As (3 at 3.52 and 1 at 4.10 Å), 3 Na at 3.55 Å and 3 Cs at 3.72 Å", "Na1": "3 As at 3.07 Å, 3 K at 3.46 Å and 3 Cs at 3.69 Å", "Na2": "3 As at 3.07 Å and 6 K (3 at 3.51 and 3 at 3.55 Å)", "As1": "3 Na at 3.07 Å, 7 K (3 at 3.52, 3 at 3.53 and 1 at 3.54 Å) and 1 Cs at 3.83 Å", "As2": "3 Na at 3.07 Å, 5 K (1 at 3.45, 3 at 3.49 and 1 at 4.10 Å) and 3 Cs at 3.66 Å"}, "lowest_mixture_of_other_formulas": [{"formula": "K2NaAs", "space_group": "P6_3/mmc", "share_of_atoms": 0.75, "formation_energy_eV_per_atom": -0.517, "structure_is_from": "the Materials Project"}, {"formula": "Cs2NaAs", "space_group": "P6_3/mmc", "share_of_atoms": 0.25, "formation_energy_eV_per_atom": -0.493, "structure_is_by_analogy": true}], "energy_above_that_mixture_meV_per_atom": 12}, "structure": {"cell": {"a": 5.319, "c": 11.016}, "sites": [["Cs", "1a", 0, 0, 0], ["K", "1a", 0, 0, 0.3311], ["K", "1b", "1/3", "2/3", 0.494], ["K", "1b", "1/3", "2/3", 0.809], ["Na", "1c", "2/3", "1/3", 0.1857], ["Na", "1c", "2/3", "1/3", 0.648], ["As", "1a", 0, 0, 0.6522], ["As", "1b", "1/3", "2/3", 0.181]], "relaxed_in": "r²SCAN+rVV10", "before_relaxation": {"source": "a calculated one from the Open Quantum Materials Database", "space_group": "P3m1", "cell": {"a": 5.337, "c": 11.445}, "sites": [["Cs", "1a", 0, 0, 0], ["K", "1a", 0, 0, 0.3289], ["K", "1b", "1/3", "2/3", 0.4886], ["K", "1b", "1/3", "2/3", 0.793], ["Na", "1c", "2/3", "1/3", 0.1856], ["Na", "1c", "2/3", "1/3", 0.6405], ["As", "1a", 0, 0, 0.646], ["As", "1b", "1/3", "2/3", 0.1819]]}}, "notes_on_the_results": {"notes": ["With a gap as narrow as this crystal's, r²SCAN+rVV10 can put the wrong valley lowest, as it does in Ge.", "Through its 3 As, each Na shares corners with 6 Na (Na–As–Na 120°). That count leaves out Cs and K.", "No moments survive from a start with parallel spins.", "The band gap is direct, at Γ.", "At its size, the gap in r²SCAN+rVV10 is typically 20 to 40% too narrow, by our tests, and can be under half the real one."], "on_the_method": {"known_error": "On compounds with a large volume per atom in our tests, it missed measured formation enthalpies by 0.06 eV per atom and volumes by 1.7% on average. Its competing phases and elements may have used any of our builds. Put on one zero, their energies agreed within 0.13 meV per atom in nine of ten, but about one magnetic run in fifty ended in another state."}}, "run_times": {"relaxation_and_ground_state": ["The learned potential PET-MAD, first guess at the structure, which DFT may not use (8 atoms): 9 s on 4 vCPUs (AMD EPYC).", "r²SCAN+rVV10 single point, 2 runs (8 atoms): 13 s (50 k-points, spin-polarised) and 17 s (196 k-points) on 4 vCPUs (Intel Xeon).", "r²SCAN+rVV10 relaxation (8 atoms, 72 k-points, 6 steps): 52 s on 4 vCPUs (Intel Xeon).", "r²SCAN+rVV10 single point with band energies (8 atoms, 108 k-points, bands at 81 k-points): 11 s on 16 vCPUs (Intel Xeon).", "r²SCAN+rVV10 single point with band energies (8 atoms, 108 k-points, bands at 4 k-points): 12 s on 4 vCPUs (Intel Xeon).", "Together these used 9.8 vCPU-minutes."]}}